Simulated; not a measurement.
{"formula": "RuAuZn2", "space_group": "P4/mmm", "property": "relaxed structure and formation energy", "method": {"name": "r²SCAN", "program": "dft", "known_error": "On alloys and other crystals with few anions or none in our tests, it missed measured formation enthalpies by 0.05 eV per atom and volumes by 1.5% on average. Its competing phases and elements may have used any of our builds. Put on one zero, their energies agreed within 0.13 meV per atom in nine of ten, but about one magnetic run in fifty ended in another state."}, "notes": ["A learned potential took the relaxation's first steps, and DFT finished it. No distortion of lower symmetry was looked for, except any that an order of spins or orbitals brings, so the crystal may be unstable against one.", "The values with spin–orbit coupling rest on a further run, with no atom moved. All the others leave it out.", "The hull is built from a list of measured and predicted phases of these elements, in the same method. Most of those were relaxed by a learned potential and then loosely by DFT, which in a few left the potential's cell as it was.", "In our tests the cohesive energies of 22 transition metals missed by 0.4 eV per atom on average, and a compound carries its elements' errors in proportion.", "The states at the Fermi level are averaged over about 0.1 eV.", "The formation energy is relative to hcp Ru, fcc Au and hcp Zn."], "structure": {"cell": {"a": 4.114, "c": 3.373}, "sites": [["Ru", "1a", 0, 0, 0], ["Au", "1c", 0.5, 0.5, 0], ["Zn", "2e", 0, 0.5, 0.5]], "relaxed_in": "r²SCAN", "before_relaxation": {"source": "a calculated one from the Alexandria database", "space_group": "P4/mmm", "cell": {"a": 4.163, "c": 3.415}, "sites": [["Ru", "1a", 0, 0, 0], ["Au", "1c", 0.5, 0.5, 0], ["Zn", "2e", 0, 0.5, 0.5]]}}, "values": {"formation_energy_eV_per_atom": -0.168, "energy_above_hull_meV_per_atom": 6, "cohesive_energy_eV_per_atom": 3.33, "band_gap_eV": 0.0, "states_at_fermi_level_per_eV_per_atom": 0.35, "unenhanced_sommerfeld_coefficient_mJ_per_K2_per_mol_of_atoms": 0.82, "density_g_per_cm3": 12.47, "volume_Å3_per_atom": 14.27, "magnetic_order": "none", "formation_energy_with_spin_orbit_eV_per_atom": -0.177, "band_gap_with_spin_orbit_eV": 0.0, "states_at_fermi_level_with_spin_orbit_per_eV_per_atom": 0.36, "dimensions_of_bonding": 3, "is_polar": false, "nearest_neighbours_Å": {"Au–Zn": 2.66, "Ru–Zn": 2.66}, "neighbours": {"Ru": "8 Zn at 2.66 Å and 4 Au at 2.91 Å [cuboctahedron]", "Au": "8 Zn at 2.66 Å and 4 Ru at 2.91 Å [cuboctahedron]", "Zn": "4 Ru at 2.66 Å, 4 Au at 2.66 Å and 4 Zn at 2.91 Å [cuboctahedron]"}, "shortest_distances_of_other_pairs_Å": {"Ru–Ru": 3.37, "Au–Au": 3.37}, "lowest_mixture_of_other_formulas": [{"formula": "AuZn", "space_group": "P2_13", "share_of_atoms": 0.5, "formation_energy_eV_per_atom": -0.232, "structure_is_by_analogy": true}, {"formula": "RuZn3", "space_group": "I4/mmm", "share_of_atoms": 0.333, "formation_energy_eV_per_atom": -0.175, "structure_is_from": "the Materials Project"}, {"formula": "Ru", "share_of_atoms": 0.167}], "energy_above_that_mixture_meV_per_atom": 6}, "notes_on_the_results": {"notes": ["The AuZn in the mixture lies 10 meV per atom below a measured form, which is in space group Pm-3m (COD 1510322).", "Learned potentials relaxed some other structures of this formula and put them higher, and DFT didn't calculate them. The nearest is in space group Fm-3m, and is estimated to lie about 60 meV per atom higher.", "The relaxed crystal is itself among the listed phases, one from Alexandria.", "No lower state came from starting with parallel or opposed spins."]}, "run_times": {"relaxation_and_ground_state": ["The learned potential PET-MAD, first guess at the structure, which DFT may not use (4 atoms): 13 s on 4 vCPUs (AMD EPYC).", "r²SCAN single point, 11 runs: from 5 s (4 atoms, 504 k-points, light settings) to 14 s (8 atoms, 288 k-points, spin-polarised, light settings) on 4 vCPUs (AMD EPYC), summing to 94 s.", "r²SCAN relaxation (4 atoms, 686 k-points, 5 steps): 11 s on 4 vCPUs (AMD EPYC).", "r²SCAN relaxation (4 atoms, 3,718 k-points, 5 steps): 9 s on 16 vCPUs (AMD EPYC).", "r²SCAN single point with band energies (4 atoms, 768 k-points, bands at 343 k-points): 9 s on 4 vCPUs (AMD EPYC).", "r²SCAN single point with density of states (4 atoms, 2,662 k-points): 17 s on 4 vCPUs (AMD EPYC).", "r²SCAN+SOC single point with density of states (4 atoms, 2,662 k-points): 15 s on 16 vCPUs (AMD EPYC).", "Together these used 16 vCPU-minutes."]}}